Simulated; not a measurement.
{"formula": "CuSeF", "space_group": "Pmn2_1", "property": "relaxed structure and formation energy", "method": {"name": "r²SCAN", "program": "dft", "known_error": "On oxides and halides in our tests, it missed measured formation enthalpies by 0.07 eV per atom and volumes by 1% on average. Its competing phases and elements may have used any of our builds. Put on one zero, their energies agreed within 0.13 meV per atom in nine of ten, but about one magnetic run in fifty ended in another state."}, "notes": ["The hull is built from a list of measured and predicted phases of these elements, in the same method. Most of those were relaxed by a learned potential and then loosely by DFT, which in a few left the potential's cell as it was.", "In our tests the cohesive energies of 22 transition metals missed by 0.4 eV per atom on average, and a compound carries its elements' errors in proportion.", "The states at the Fermi level are averaged over about 0.1 eV.", "The formation energy is relative to fcc Cu, trigonal Se and F₂ molecules."], "structure": {"cell": {"a": 3.547, "b": 5.87, "c": 4.356}, "sites": [["Cu", "2a", 0, 0.1928, 0], ["Se", "2a", 0, 0.5457, 0.2494], ["F", "2a", 0, 0.9585, 0.6832]], "relaxed_in": "r²SCAN", "before_relaxation": {"source": "a calculated one from the Open Quantum Materials Database", "space_group": "Pmn2_1", "cell": {"a": 3.519, "b": 5.85, "c": 4.35}, "sites": [["Cu", "2a", 0, 0.1915, 0], ["Se", "2a", 0, 0.5363, 0.2776], ["F", "2a", 0, 0.9744, 0.6518]]}}, "values": {"formation_energy_eV_per_atom": -0.84, "energy_above_hull_meV_per_atom": 145, "cohesive_energy_eV_per_atom": 3.27, "band_gap_eV": 0.0, "states_at_fermi_level_per_eV_per_atom": 0.3, "unenhanced_sommerfeld_coefficient_mJ_per_K2_per_mol_of_atoms": 0.7, "density_g_per_cm3": 5.91, "volume_Å3_per_atom": 15.12, "magnetic_order": "none", "dimensions_of_bonding": 3, "is_polar": true, "nearest_neighbours_Å": {"Cu–F": 1.95, "Cu–Se": 2.34}, "neighbours": {"Cu": "3 F (1 at 1.95 and 2 at 2.14 Å) and 3 Se (1 at 2.34 and 2 at 2.59 Å)", "Se": "3 Cu (1 at 2.34 and 2 at 2.59 Å)", "F": "3 Cu (1 at 1.95 and 2 at 2.14 Å)"}, "shortest_distances_of_other_pairs_Å": {"Cu–Cu": 3.55}, "lowest_mixture_of_other_formulas": [{"formula": "CuF2", "space_group": "P2_1/c", "share_of_atoms": 0.5, "formation_energy_eV_per_atom": -1.833, "structure_is_from": "the Materials Project"}, {"formula": "CuSe", "space_group": "P-3m1", "share_of_atoms": 0.333, "formation_energy_eV_per_atom": -0.203, "structure_is_from": "our own calculations"}, {"formula": "Se", "share_of_atoms": 0.167}], "energy_above_that_mixture_meV_per_atom": 145}, "notes_on_the_results": {"notes": ["DFT reaches this structure both by itself and after a learned potential has taken the relaxation's first steps. No distortion of lower symmetry was looked for, except any that an order of spins or orbitals brings, so the crystal may be unstable against one.", "Through its 3 Se and 3 F, Cu shares edges with 2 Cu, and corners with 8 Cu (Cu–F/Se–Cu 124 to 136°).", "Another structure of this formula, one from Alexandria in space group C2/m, lies 66 meV per atom below the crystal. That structure has a formation energy of −0.906 eV per atom and 16.5 Å³ per atom, and is listed with 6 atoms in its primitive cell. On its own mesh of k-points, that structure's gap is zero in r²SCAN (a full calculation may find another magnetic order, and a gap that differs by about 1 eV).", "No lower state came from starting with parallel or opposed spins.", "Its electrons could fill whole bands, but these overlap the next by at least 1.18 eV."]}, "run_times": {"relaxation_and_ground_state": ["The learned potential PET-MAD, first guess at the structure, which DFT may not use (6 atoms): 17 s on 4 vCPUs (AMD EPYC).", "r²SCAN single point, 11 runs (6 atoms): from 11 s (96 k-points, spin-polarised) to 33 s (480 k-points, spin-polarised, light settings) on 4 vCPUs (Intel Xeon), summing to 3.4 min.", "r²SCAN single point, 8 runs (12 atoms, spin-polarised, light settings): from 9 s (252 k-points) to 14 s (240 k-points) on 16 vCPUs, summing to 96 s.", "r²SCAN relaxation, 2 runs (6 atoms): 23 s (144 k-points, 5 steps) and 29 s (420 k-points, 6 steps) on 4 vCPUs (Intel Xeon).", "r²SCAN relaxation (6 atoms, 980 k-points, 5 steps): 14 s on 16 vCPUs (AMD EPYC).", "r²SCAN single point with band energies (6 atoms, 480 k-points, bands at 408 k-points): 11 s on 16 vCPUs (AMD EPYC).", "Together these used 50 vCPU-minutes."]}}